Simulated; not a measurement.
{"formula": "K2ZrWN4", "space_group": "I-4", "property": "orbital make-up of the electronic states", "method": {"name": "r²SCAN, with Löwdin's projections of the states", "program": "our DFT code", "known_error": "In our tests on 61 crystals, our DFT code and VASP agreed within 0.05 eV on a centre and 1 point on a share nine times in ten, but another choice of orbitals often changes a share by 10 to 60% of itself, and typically moves a centre by 0.1 eV, or by 0.3 for an early metal's d and 0.7 for a metal's p."}, "notes": ["Our DFT code projects the states on free atoms' orbitals, made orthogonal by Löwdin's method, and our own script averages over energy, so counts and shares are approximate.", "A shell's centre is the mean energy of the middle 80% of its filled states, over all its element's atoms, and its marks are the means around their 10% and 90% points. Its count includes its share of the bonds, so a formally empty shell has one too.", "What a shell has below the lowest energy that is counted, as in the 2s bands of N, O and F, is left out, so its count can be short.", "Energies are from the valence-band top, and states are counted down to −12 eV, or −17 for K 3p. A shell may have gaps between its marks, so its centre is a mean and needn't be a level. Weight in a distant band can pull a mark far out, and the centre too.", "The shares of the highest filled and the lowest empty state are means over any states that are degenerate with them. Those within 0.3 eV can differ, since a flatter band nearby can outweigh that state.", "The rest of the states lies in shells that aren't named, such as most elements' outer s, or in no orbital, as between the atoms. Most metals' empty p shells aren't projected on, so their neighbours' counts and shares take in part of that weight.", "These states are calculated without spin–orbit coupling, which would split W 5d.", "The remaining notes are on the crystal's structure and ground state.", "The gap in r²SCAN is typically 20 to 30% too narrow, by our tests."], "structure": {"cell": {"a": 5.867, "c": 8.661}, "sites": [["K", "2a", 0, 0, 0], ["K", "2c", 0, 0.5, 0.25], ["Zr", "2b", 0, 0, 0.5], ["W", "2d", 0, 0.5, 0.75], ["N", "8g", 0.1212, 0.2665, 0.6296]], "relaxed_in": "r²SCAN", "starting_structure": "a calculated one from the Open Quantum Materials Database"}, "values": {"filled_shells": {"K 3p": {"electrons_per_atom": 6.0, "centre_eV": -13.33, "lower_mark_eV": -13.8, "upper_mark_eV": -12.7}, "Zr 4d": {"electrons_per_atom": 2.2, "centre_eV": -2.46, "lower_mark_eV": -3.6, "upper_mark_eV": -0.8}, "W 5d": {"electrons_per_atom": 3.5, "centre_eV": -3.35, "lower_mark_eV": -3.7, "upper_mark_eV": -2.6}, "N 2p": {"electrons_per_atom": 4.2, "centre_eV": -1.97, "lower_mark_eV": -3.6, "upper_mark_eV": -0.3}}, "shares_within_0.3_eV_of_the_valence_band_top_percent": {"N 2p": 93, "Zr 4d": 2, "W 5d": 1, "the rest": 4}, "shares_within_0.3_eV_of_the_conduction_band_bottom_percent": {"W 5d": 41, "Zr 4d": 37, "N 2p": 9, "the rest": 14}, "shares_of_the_highest_filled_state_percent": {"N 2p": 96, "the rest": 3}, "shares_of_the_lowest_empty_state_percent": {"W 5d": 44, "Zr 4d": 41, "N 2p": 4, "the rest": 11}}, "ground_state": {"method": "r²SCAN", "program": "our DFT code", "energy_above_hull_meV_per_atom": 0, "magnetic_order": "none"}, "notes_on_the_results": {"notes": ["The highest energy at which K 3p holds most of the states is −12.85 eV, with no empty range between that and the next filled states."]}, "run_times": {"this_property": ["Our DFT code, r²SCAN single point with density of states (8 atoms, 6×6×6 k-mesh, 13×13×13 k-mesh for the density of states): 29 s on 16 vCPUs (Intel Xeon)."]}}